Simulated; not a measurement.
{"molecule": "FeCl2(CO)2", "what": "The cross section and rate for the ionisation of dicarbonyldichloroiron by electrons, with its polarisability, in the gas", "formula": "C2Cl2FeO2", "ligands": {"CO": "carbonyl"}, "about": "Each species is calculated as one molecule in vacuum, in its lowest form found. Molecules are chosen to fill series, and some have never been made.", "series": ["The ions of MCl2(CO)2, in the gas", "The ions of Fe(CO)2X2, in the gas", "The ions of FeClₙ(CO)2, in the gas", "The ions of FeCl2(CO)ₙ, in the gas"], "method": {"structure": "The lowest form found of the neutral, a quintet, from starts that the learned potential OrbMol-v2 proposed. It was relaxed in ωB97X-D3(BJ), in PySCF.", "cross_section": "The binary-encounter-Bethe (BEB) model of Kim and Rudd (Phys. Rev. A 50, 3954), a formula with no fitted constant, on the binding and kinetic energies of Hartree–Fock orbitals from PySCF 2.15.1. Those are in def2-TZVP. The level with the largest share (72%) of the orbital that ωB97X-D3(BJ)'s ion lacks is moved to ωB97M-V's vertical ionisation energy, as is any that lies above that, and the others keep Hartree–Fock's energies, which are often too deep. The rates depend strongly on those levels, so they're rougher than the peak. It's the total over all the ions that a collision gives, but leaves out excitation followed by autoionisation. Orbitals of like energies are listed together. Atoms beyond Ne have that basis uncontracted, and SBKJC core potentials, after Huo and Kim (Chem. Phys. Lett. 319, 576). Ionisation from those cores is left out.", "on_G₀W₀'s_levels": "The same sum, on ωB97X-D3(BJ)'s orbitals in that basis, with their binding energies from PySCF's G₀W₀ (density-fitted, by analytic continuation), and with no level moved. Each estimates a band of the photoelectron spectrum, without spin–orbit coupling, though beyond about 20 eV a real band often breaks up into satellites. Levels that DFT puts deeper than 40 eV only keep DFT's energies, and are marked so. A level's make-up is Löwdin's, in the free atoms' orbitals. Each spin has levels of its own, which only roughly stand for the ion's multiplets.", "dipole_and_polarisability": "ωB97M-V without its VV10 term, in PySCF, with all electrons in x2c-TZVPPall and diffuse functions. The polarisability is the electronic part alone, from the dipole in small static fields."}, "checks_against_measurements": ["On 1 measured peak cross section of a transition metal's compound, BEB on Hartree–Fock's levels is off by 0.30 Å² (2.0%), but that is too few to judge. BEB on G₀W₀'s levels is off by 9.7%.", "The rates, and the cross sections away from the peak, aren't checked.", "On 23 measured first photoelectron bands of transition metals' compounds (mostly closed shells), G₀W₀ is off by a mean of 0.25 eV (2.6%) and at most 0.7 eV, which passes the limit of 5% that was set beforehand. Their deeper levels aren't checked.", "On 16 measured polarisabilities (of hydrides, halides, three metallocenes and OsO4), ωB97M-V is off by a mean of 0.31 Å³ (3.6%), which passes the limit of 6% that was set beforehand, as do its trends. It had no case like this one, so this counts as unchecked."], "vertical_ionisation_energy_eV": {"ωB97M-V": 9.39, "PBE0-D3(BJ)": 9.17, "r²SCAN-D4": 8.97, "B2GP-PLYP-D3(BJ)": 9.23, "CCSD(T)": 9.08}, "Hartree–Fock_orbitals_[binding_eV,kinetic_eV,electrons]": [[11.6, 39.0, 1], [11.7, 32.1, 3], [11.8, 22.7, 3], [11.8, 28.1, 1], [12.7, 25.9, 2], [12.7, 33.2, 1], [12.9, 130.8, 1, "moved to the ionisation energy"], [13.6, 52.3, 1], [16.5, 108.5, 1], [17.5, 177.0, 1], [18.1, 45.6, 1], [18.7, 85.5, 1], [19.0, 72.5, 2], [19.1, 42.9, 1], [19.2, 54.1, 5], [19.3, 59.9, 1], [19.9, 173.0, 2], [20.6, 137.5, 2], [23.6, 72.0, 4], [28.2, 15.4, 3], [28.5, 17.5, 1], [43.2, 79.0, 4], [68.4, 102.2, 1], [70.1, 102.6, 2], [81.6, 105.2, 2], [83.6, 106.1, 1], [111.1, 55.7, 1], [121.7, 56.8, 1], [311.1, 436.2, 4], [564.2, 794.4, 4]], "BEB_cross_section_Å²": {"10 eV": 0.0158, "12 eV": 0.172, "15 eV": 1.73, "20 eV": 4.26, "30 eV": 8.52, "50 eV": 12.5, "70 eV": 13.6, "100 eV": 13.7, "200 eV": 11.4, "500 eV": 7.1, "1000 eV": 4.42}, "its_peak": {"eV": 84, "Å²": 13.8}, "BEB_rate_coefficient_for_Maxwellian_electrons_m³_per_s": {"kT = 2 eV": {"value": 2.3e-16, "with_the_methods'_highest_and_lowest_ionisation_energies": [2.3e-16, 2.4e-16]}, "kT = 3 eV": {"value": 2.1e-15, "with_the_methods'_highest_and_lowest_ionisation_energies": [2.1e-15, 2.2e-15]}, "kT = 5 eV": {"value": 1.5e-14, "with_the_methods'_highest_and_lowest_ionisation_energies": [1.5e-14, 1.6e-14]}, "kT = 10 eV": {"value": 8.6e-14, "with_the_methods'_highest_and_lowest_ionisation_energies": [8.6e-14, 8.6e-14]}}, "on_G₀W₀'s_levels": {"G₀W₀_levels_[binding_eV,kinetic_eV,electrons,make-up]": [[9.2, 143.5, 1, "77% Fe 3d"], [10.4, 73.6, 1, "72% Cl 3p"], [10.7, 49.6, 2, "90% Cl 3p"], [10.9, 50.8, 1, "83% Cl 3p"], [11.1, 24.8, 2, "94% Cl 3p"], [11.1, 41.6, 1, "83% Cl 3p"], [11.3, 27.6, 1, "90% Cl 3p"], [11.7, 47.9, 1, "78% Cl 3p"], [11.9, 29.5, 2, "92% Cl 3p"], [12.3, 172.1, 1, "89% Fe 3d"], [12.5, 142.6, 1, "60% Fe 3d"], [12.7, 36.7, 1, "78% Cl 3p"], [13.9, 168.9, 2, "87% Fe 3d"], [14.5, 129.1, 1, "63% Fe 3d, 28% Cl 3p"], [16.1, 48.3, 1, "45% C 2s, 31% C 2p"], [16.6, 78.4, 1, "30% C 2s, 29% Fe 3d"], [17.0, 43.4, 1, "32% C 2s, 32% C 2p"], [17.3, 56.0, 1, "29% C 2p, 27% C 2s"], [18.1, 55.7, 8, "69% O 2p, 28% C 2p"], [20.9, 71.7, 4, "57% O 2p, 20% O 2s"], [24.0, 15.7, 4, "93% Cl 3s"], [37.2, 80.2, 4, "57% O 2s"], [62.6, 102.6, 3, "99% Fe 3p", "DFT's"], [68.1, 104.7, 3, "100% Fe 3p", "DFT's"], [98.1, 55.7, 1, "99% Fe 3s", "DFT's"], [103.2, 56.5, 1, "99% Fe 3s", "DFT's"], [284.5, 435.4, 4, "99% C 1s", "DFT's"], [527.3, 793.7, 4, "100% O 1s", "DFT's"]], "BEB_cross_section_Å²": {"10 eV": 0.019, "12 eV": 0.481, "15 eV": 2.25, "20 eV": 5.18, "30 eV": 10.0, "50 eV": 14.4, "70 eV": 15.6, "100 eV": 15.6, "200 eV": 13.1, "500 eV": 8.13, "1000 eV": 5.06}, "its_peak": {"eV": 84, "Å²": 15.8}, "BEB_rate_coefficient_for_Maxwellian_electrons_m³_per_s": {"kT = 2 eV": 3.3e-16, "kT = 3 eV": 2.8e-15, "kT = 5 eV": 1.9e-14, "kT = 10 eV": 1e-13}, "agreement": "Its first level, at 9.24 eV, is 2% below ωB97M-V's vertical ionisation energy. Its peak is 15% above that on Hartree–Fock's levels, and its rate at kT = 3 eV is 31% above theirs."}, "in_ωB97M-V": {"dipole_moment_D": 4.0, "mean_polarisability_Å³": 12.6}, "atoms_in_ωB97X-D3(BJ)_Å": "Fe 0.000 0.000 0.000; Cl -0.183 -1.491 1.582; Cl -0.795 0.579 -1.946; C -0.168 1.845 1.110; O -0.365 2.783 1.690; C 2.129 -0.023 -0.361; O 3.219 -0.136 -0.594", "run_times": ["ωB97X-D3(BJ) relaxations of a neutral species, with its vibrations, and its single points in four functionals and with spin–orbit coupling, and its ions at that structure, its Hartree–Fock orbitals and its dipole in small fields, in PySCF (7 atoms): 2,624 s on 8 vCPUs (AMD EPYC).", "ωB97X-D3(BJ) single points of a neutral and its cation, with the neutral's Hartree–Fock orbitals and G0W0 levels, in PySCF (7 atoms): 130 s on 4 vCPUs (AMD EPYC)."]}